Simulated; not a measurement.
{"formula": "LaNiRhAs2", "space_group": "P4/nmm", "property": "Bader charges", "method": {"name": "r²SCAN, with Bader's analysis of the density", "program": "our DFT code", "known_error": "In our tests on over 100 crystals, our DFT code's and VASP's mean charges of an element differed by 0.01 e in the median, and by about 0.3 e at most, in perchlorates, where our DFT code's match a calculation with all the electrons."}, "notes": ["A Bader charge is not an oxidation state: in a salt it's usually smaller, and in an alloy it also counts how the atoms share the space.", "Our own script averages the atoms' charges, and gives any maximum of the density on a bond between two like atoms of a non-metal or metalloid to those atoms.", "Electrons between the atoms, as in an electride, count as an atom's unless the density has a maximum there."], "caution": "The crystal's structure or ground state is in some doubt; see the notes after the results.", "structure": {"origin_choice": 2, "cell": {"a": 4.265, "c": 9.704}, "sites": [["La", "2c", 0.25, 0.25, 0.2564], ["Ni", "2c", 0.25, 0.25, 0.6115], ["Rh", "2a", 0.75, 0.25, 0], ["As", "2b", 0.75, 0.25, 0.5], ["As", "2c", 0.25, 0.25, 0.8575]], "relaxed_in": "r²SCAN", "starting_structure": "a calculated one from the Open Quantum Materials Database"}, "values": {"mean_charges_e": {"La": 1.58, "Ni": -0.16, "Rh": -0.4, "As": -0.51}, "mean_basin_volumes_Å3": {"La": 20.2, "Ni": 13.0, "Rh": 18.0, "As": 18.5}}, "ground_state": {"method": "r²SCAN", "program": "our DFT code", "energy_above_hull_meV_per_atom": 0, "magnetic_order": "antiferromagnetic", "kind_of_order_is_decided_in_this_method": false}, "notes_on_the_results": {"notes": ["The remaining notes are on the crystal's structure and ground state.", "The magnetic order is undecided, since the lowest states are too close to rank with confidence. DFT often gives a metal weak moments that the real one lacks, so this one's may not be real.", "In its magnetic order, a distortion strains the crystal by up to 0.3%, which is averaged out in the structure that is given."]}, "run_times": {"this_property": ["Our DFT code, r²SCAN single point with Bader charges (20 atoms, 256 k-points, spin-polarised): 1.9 min on 16 vCPUs (AMD EPYC)."]}}